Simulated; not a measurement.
{"series": "Ions by the loss of Cp from MCp2Br, in the gas", "what_changes": "the central atom, M", "about": "These values are gathered from the members' own records, and the series may have further members that aren't given here. A pair of members is compared in the methods that have both. The methods disagree on it if two put it in opposite orders, each by more than any stated margin, and it's otherwise too close to tell if one is within that margin. Signs are counted likewise. A percentage is null where the mean size is within the margin. Agreement between methods doesn't show that they're right.", "quantities": [{"quantity": "the threshold at 0 K of dissociative attachment, with the electron on what is lost, in eV", "methods_and_checks": ["A threshold is the least energy that an electron has to bring for the parts at rest, with no barrier or resonance calculated, and a negative one means that the step gives out energy. Single points in PySCF, in a triple-zeta basis with diffuse functions (quadruple zeta for CCSD(T)), on ωB97X-D3(BJ) structures, with a shared spin–orbit shift and, unless the value is vertical, zero-point energy. A member may never have been made. Each ion has the lowest form that any start reached. Other isomers weren't searched for, and may lie lower. Thresholds of attachment aren't checked against measurements."], "members": [{"member": "e⁻ + ScCp2Br → ScCpBr + Cp⁻", "ωB97M-V": 2.3, "PBE0-D3(BJ)": 2.34, "r²SCAN-D4": 2.4, "B2GP-PLYP-D3(BJ)": 2.6}, {"member": "e⁻ + YCp2Br → YCpBr + Cp⁻", "ωB97M-V": 2.82, "PBE0-D3(BJ)": 2.73, "r²SCAN-D4": 2.71, "B2GP-PLYP-D3(BJ)": 2.85}, {"member": "e⁻ + LaCp2Br → LaCpBr + Cp⁻", "ωB97M-V": 2.74, "PBE0-D3(BJ)": 2.55, "r²SCAN-D4": 2.46, "B2GP-PLYP-D3(BJ)": 2.77}, {"member": "e⁻ + HfCp2Br → HfCpBr + Cp⁻", "note": "The methods disagree on the spin of HfCpBr: the triplet is lower in r²SCAN-D4, by up to 0.04 eV. The relaxed HfCpBr is taken as the singlet in every method. In ωB97M-V, HfCpBr is a mixture of spins (⟨S²⟩ is 0.48, against 0.00 for a pure singlet), and no energy is corrected for that.", "ωB97M-V": 2.78, "PBE0-D3(BJ)": 2.85, "r²SCAN-D4": 2.83, "B2GP-PLYP-D3(BJ)": 2.96}, {"member": "e⁻ + MoCp2Br → MoCpBr + Cp⁻", "ωB97M-V": 1.91, "PBE0-D3(BJ)": 1.84, "r²SCAN-D4": 1.8, "B2GP-PLYP-D3(BJ)": 2.1}], "agreement": {"margin": 0.05, "all methods": {"on_each_member's_sign": {"agree": 5, "disagree": 0}, "on_each_pair's_order": {"agree": 8, "disagree": 0, "too_close_to_tell": 2}}, "PBE0-D3(BJ) against ωB97M-V": {"on_each_member's_sign": {"agree": 5, "disagree": 0}, "on_each_pair's_order": {"agree": 8, "disagree": 0, "too_close_to_tell": 2}, "mean_difference": -0.048, "mean_absolute_difference_as_percent_of_the_mean_size": 3.7, "mean_absolute_difference_in_changes_between_members_as_percent_of_their_mean_size": 28.3}, "r²SCAN-D4 against ωB97M-V": {"on_each_member's_sign": {"agree": 5, "disagree": 0}, "on_each_pair's_order": {"agree": 8, "disagree": 0, "too_close_to_tell": 2}, "mean_difference": -0.07, "mean_absolute_difference_as_percent_of_the_mean_size": 5.2, "mean_absolute_difference_in_changes_between_members_as_percent_of_their_mean_size": 40.0}, "B2GP-PLYP-D3(BJ) against ωB97M-V": {"on_each_member's_sign": {"agree": 5, "disagree": 0}, "on_each_pair's_order": {"agree": 8, "disagree": 0, "too_close_to_tell": 2}, "mean_difference": 0.146, "mean_absolute_difference_as_percent_of_the_mean_size": 5.8, "mean_absolute_difference_in_changes_between_members_as_percent_of_their_mean_size": 30.4}}}, {"quantity": "the threshold at 0 K of dissociative ionisation, in eV", "methods_and_checks": ["A threshold is the least energy that an electron has to bring for the parts at rest, with no barrier or resonance calculated, and a negative one means that the step gives out energy. Single points in PySCF, in a triple-zeta basis with diffuse functions (quadruple zeta for CCSD(T)), on ωB97X-D3(BJ) structures, with a shared spin–orbit shift and, unless the value is vertical, zero-point energy. A member may never have been made. Each ion has the lowest form that any start reached. Other isomers weren't searched for, and may lie lower. The check that follows covers only the members that are marked as within it. On 16 measured thresholds of dissociative ionisation (of halomethanes, three hydrides and three carbonyls), ωB97M-V is off by a mean of 0.25 eV (2.1%), which passes the limit of 3% that was set beforehand, as do its trends."], "members": [{"member": "e⁻ + ScCp2Br → ScCpBr⁺ + Cp + 2 e⁻", "ωB97M-V": 10.24, "PBE0-D3(BJ)": 10.14, "r²SCAN-D4": 10.08, "B2GP-PLYP-D3(BJ)": 10.4}, {"member": "e⁻ + YCp2Br → YCpBr⁺ + Cp + 2 e⁻", "ωB97M-V": 10.17, "PBE0-D3(BJ)": 10.02, "r²SCAN-D4": 9.96, "B2GP-PLYP-D3(BJ)": 10.3}, {"member": "e⁻ + LaCp2Br → LaCpBr⁺ + Cp + 2 e⁻", "ωB97M-V": 9.64, "PBE0-D3(BJ)": 9.48, "r²SCAN-D4": 9.39, "B2GP-PLYP-D3(BJ)": 9.79}, {"member": "e⁻ + HfCp2Br → HfCpBr⁺ + Cp + 2 e⁻", "ωB97M-V": 11.09, "PBE0-D3(BJ)": 10.96, "r²SCAN-D4": 10.91, "B2GP-PLYP-D3(BJ)": 11.21}, {"member": "e⁻ + MoCp2Br → MoCpBr⁺ + Cp + 2 e⁻", "ωB97M-V": 10.3, "PBE0-D3(BJ)": 10.03, "r²SCAN-D4": 9.91, "B2GP-PLYP-D3(BJ)": 10.47}], "agreement": {"margin": 0.05, "all methods": {"on_each_member's_sign": {"agree": 5, "disagree": 0}, "on_each_pair's_order": {"agree": 8, "disagree": 1, "too_close_to_tell": 1}}, "PBE0-D3(BJ) against ωB97M-V": {"on_each_member's_sign": {"agree": 5, "disagree": 0}, "on_each_pair's_order": {"agree": 8, "disagree": 1, "too_close_to_tell": 1}, "mean_difference": -0.162, "mean_absolute_difference_as_percent_of_the_mean_size": 1.6, "mean_absolute_difference_in_changes_between_members_as_percent_of_their_mean_size": 12.2}, "r²SCAN-D4 against ωB97M-V": {"on_each_member's_sign": {"agree": 5, "disagree": 0}, "on_each_pair's_order": {"agree": 8, "disagree": 1, "too_close_to_tell": 1}, "mean_difference": -0.238, "mean_absolute_difference_as_percent_of_the_mean_size": 2.3, "mean_absolute_difference_in_changes_between_members_as_percent_of_their_mean_size": 17.5}, "B2GP-PLYP-D3(BJ) against ωB97M-V": {"on_each_member's_sign": {"agree": 5, "disagree": 0}, "on_each_pair's_order": {"agree": 10, "disagree": 0}, "mean_difference": 0.146, "mean_absolute_difference_as_percent_of_the_mean_size": 1.4, "mean_absolute_difference_in_changes_between_members_as_percent_of_their_mean_size": 4.3}}}, {"quantity": "the threshold at 0 K of dissociative attachment, with the electron on what remains, in eV", "methods_and_checks": ["A threshold is the least energy that an electron has to bring for the parts at rest, with no barrier or resonance calculated, and a negative one means that the step gives out energy. Single points in PySCF, in a triple-zeta basis with diffuse functions (quadruple zeta for CCSD(T)), on ωB97X-D3(BJ) structures, with a shared spin–orbit shift and, unless the value is vertical, zero-point energy. A member may never have been made. Each ion has the lowest form that any start reached. Other isomers weren't searched for, and may lie lower. Thresholds of attachment aren't checked against measurements."], "members": [{"member": "e⁻ + ScCp2Br → ScCpBr⁻ + Cp", "note": "The methods disagree on the spin of ScCpBr⁻: the singlet is lower in ωB97M-V, by up to 0.03 eV. The relaxed ScCpBr⁻ is taken as the triplet in every method.", "ωB97M-V": 3.63, "PBE0-D3(BJ)": 3.43, "r²SCAN-D4": 3.31, "B2GP-PLYP-D3(BJ)": 3.88}, {"member": "e⁻ + YCp2Br → YCpBr⁻ + Cp", "ωB97M-V": 3.76, "PBE0-D3(BJ)": 3.63, "r²SCAN-D4": 3.49, "B2GP-PLYP-D3(BJ)": 3.84}, {"member": "e⁻ + LaCp2Br → LaCpBr⁻ + Cp", "note": "In ωB97M-V, LaCpBr⁻ is a mixture of spins (⟨S²⟩ is 0.23, against 0.00 for a pure singlet), and no energy is corrected for that.", "ωB97M-V": 3.73, "PBE0-D3(BJ)": 3.47, "r²SCAN-D4": 3.31, "B2GP-PLYP-D3(BJ)": 3.81}, {"member": "e⁻ + HfCp2Br → HfCpBr⁻ + Cp", "ωB97M-V": 3.91, "PBE0-D3(BJ)": 3.91, "r²SCAN-D4": 3.79, "B2GP-PLYP-D3(BJ)": 4.04}, {"member": "e⁻ + MoCp2Br → MoCpBr⁻ + Cp", "ωB97M-V": 2.69, "PBE0-D3(BJ)": 2.76, "r²SCAN-D4": 2.67, "B2GP-PLYP-D3(BJ)": 2.88}], "agreement": {"margin": 0.05, "all methods": {"on_each_member's_sign": {"agree": 5, "disagree": 0}, "on_each_pair's_order": {"agree": 7, "disagree": 1, "too_close_to_tell": 2}}, "PBE0-D3(BJ) against ωB97M-V": {"on_each_member's_sign": {"agree": 5, "disagree": 0}, "on_each_pair's_order": {"agree": 8, "disagree": 0, "too_close_to_tell": 2}, "mean_difference": -0.104, "mean_absolute_difference_as_percent_of_the_mean_size": 3.7, "mean_absolute_difference_in_changes_between_members_as_percent_of_their_mean_size": 33.5}, "r²SCAN-D4 against ωB97M-V": {"on_each_member's_sign": {"agree": 5, "disagree": 0}, "on_each_pair's_order": {"agree": 8, "disagree": 0, "too_close_to_tell": 2}, "mean_difference": -0.23, "mean_absolute_difference_as_percent_of_the_mean_size": 6.5, "mean_absolute_difference_in_changes_between_members_as_percent_of_their_mean_size": 38.9}, "B2GP-PLYP-D3(BJ) against ωB97M-V": {"on_each_member's_sign": {"agree": 5, "disagree": 0}, "on_each_pair's_order": {"agree": 7, "disagree": 1, "too_close_to_tell": 2}, "mean_difference": 0.146, "mean_absolute_difference_as_percent_of_the_mean_size": 4.1, "mean_absolute_difference_in_changes_between_members_as_percent_of_their_mean_size": 17.5}}}]}